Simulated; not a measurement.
{"formula": "Sc3Au2Zn", "space_group": "P-3m1", "property": "Mössbauer parameters", "of": {"nucleus": "197Au"}, "method": {"name": "r²SCAN", "program": "dft", "known_error": "Those of linear gold(I) were 11 to 38% too small, and those of square-planar gold(III) up to 1.9 mm/s off, most of all where the measured one is near zero."}, "notes": ["Spin–orbit coupling is left out, which can move the gradients at and beside Au. In our tests it moved some heavy elements' by next to nothing, and Bi's in Bi₂Se₃ by over half.", "The line was fitted to shifts from −1.47 to +2.45 mm/s, so one outside that range may be further off."], "caution": "Some of these results are doubtful; see the notes after them.", "values": {"sites": {"Au1": {"isomer_shift_mm_per_s": null, "quadrupole_splitting_mm_per_s": 0.25, "Vzz_1e21_V_per_m2": 2.34, "asymmetry": 0, "Vzz_axis": "along c (towards a neighbouring Sc)"}, "Au2": {"isomer_shift_mm_per_s": null, "quadrupole_splitting_mm_per_s": 0.15, "Vzz_1e21_V_per_m2": 1.41, "asymmetry": 0, "Vzz_axis": "along c (towards a neighbouring Sc)"}, "Au3": {"isomer_shift_mm_per_s": null, "quadrupole_splitting_mm_per_s": 0.54, "Vzz_1e21_V_per_m2": 5.12, "asymmetry": 0, "Vzz_axis": "along c (towards a neighbouring Sc)"}}}, "structure": {"cell": {"a": 4.754, "c": 11.725}, "sites": [["Sc", "2c", 0, 0, 0.2494], ["Sc", "2d", "1/3", "2/3", 0.0817], ["Sc", "2d", "1/3", "2/3", 0.5791], ["Au", "1a", 0, 0, 0], ["Au", "1b", 0, 0, 0.5], ["Au", "2d", "1/3", "2/3", 0.8157], ["Zn", "2d", "1/3", "2/3", 0.3281]], "relaxed_in": "r²SCAN", "starting_structure": "a calculated one from the Alexandria database"}, "ground_state": {"method": "r²SCAN", "program": "dft", "energy_above_hull_meV_per_atom": 6, "magnetic_order": "none"}, "notes_on_the_results": {"notes": ["The parameters are for atoms at rest. Velocities are for the γ ray of 77.3 keV. The splitting has the sign of eQVzz, for the ground level's tabulated quadrupole moment Q of +547 mb (Stone, IAEA, INDC(NDS)-0833, 2021). A site's number counts its element's sites in the structure's order.", "At Au1 the isomer shift comes out as +6.39 mm/s.", "At Au2 the isomer shift comes out as +5.67 mm/s.", "At Au2, a coarser mesh of k-points changes the quadrupole splitting by 0.03 mm/s.", "At Au3 the isomer shift comes out as +5.61 mm/s.", "By Löwdin's projections in the DFT code, Au1's d orbitals hold 9.60 electrons, and dxy + dx²−y² − (dxz + dyz)/2 − dz² is −0.01, with z along the axis of Vzz; Au2's d orbitals hold 9.57 electrons, and dxy + dx²−y² − (dxz + dyz)/2 − dz² is −0.01, with z along the axis of Vzz; Au3's d orbitals hold 9.58 electrons, and dxy + dx²−y² − (dxz + dyz)/2 − dz² is 0.00, with z along the axis of Vzz. These counts move charge from anions to cations, so they compare only between sites with like neighbours, and to about 0.03 electron. A positive imbalance makes Vzz more positive, but uneven p orbitals, which aren't counted, often outweigh it.", "The isomer shift is against a source in Pt, from the density at the nucleus by a straight line that is fitted to the measured shifts of 12 sites. It misses those by nearly a fifth of their range, so the shift isn't given as a value.", "The remaining notes are on the crystal's structure and ground state.", "Learned potentials relaxed some other structures of this formula and put them higher, and DFT didn't calculate them, so one may still be lower."]}, "run_times": {"this_property": ["r²SCAN single point with electric field gradients (12 atoms, 882 k-points): 37 s on 4 vCPUs (Intel Xeon).", "r²SCAN single point with electric field gradients on a coarser k-mesh as a check (12 atoms, 540 k-points): 22 s on 4 vCPUs (Intel Xeon).", "r²SCAN single point (12 atoms, 540 k-points): 7 s on 16 vCPUs (AMD EPYC).", "Together these used 5.8 vCPU-minutes."]}}